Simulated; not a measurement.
{"formula": "CdZnTe2", "space_group": "I-42d", "property": "point defect", "of": {"defect": "Li on Zn's site"}, "method": {"name": "DD-RSH-CAM supercell at one k-point, with the atoms held where r²SCAN+rVV10 left them after a search in PBEsol, and corrected for its size", "program": "VASP 6.6.1, with our DFT code for the band gap and the permittivities, and pydefect 0.10.1 for the correction", "known_error": "Four deep acceptors' levels were 0.4 to 1.2 eV deeper than measured."}, "notes": ["Charges from +1 to −1 were calculated, in a supercell of 48 atoms whose images lie 11.8 Å apart. There, at one mean-value k-point, away from Γ, VASP relaxed seven defect structures with PBEsol, and then, with r²SCAN+rVV10, the best at each charge that the defect held. A relaxation stops, often at its first step in the second functional, once it is predicted to gain under 4 meV more in the first or 8 meV in the second, and that gain is counted. One that runs out of steps may have up to 50 meV left. The size correction (after Kumagai and Oba) uses a static permittivity of 10.4 to 10.6 by axis.", "This Li has no valence electron left to give once the defect's charge is −1, so at +1 the further holes are on the host's atoms, some of which may have formed a new bond. Only the nearest neighbours are listed, so longer bonds may be left out.", "The remaining notes are on the crystal's structure and ground state.", "Only estimates put some other structures of this formula higher, so one may still be lower. They rest partly on a stored DFT result in VASP's r²SCAN+rVV10, shifted by a fit to the scale of our DFT code's r²SCAN+rVV10, and partly on a structure that a learned potential relaxed, and DFT didn't.", "The gap in r²SCAN+rVV10 is typically 20 to 30% too narrow, by our tests.", "With spin–orbit coupling a gap in r²SCAN+rVV10 is usually too narrow, so it needn't be nearer the real one than the gap without."], "caution": "Some of these results are doubtful; see the notes after them.", "values": {"host_band_gap_eV": 2.3, "stable_charges": [1, 0, -1], "transition_levels": [{"charges": "+1/0", "above_valence_band_eV": 0.02, "below_conduction_band_eV": 2.29}, {"charges": "0/-1", "above_valence_band_eV": 0.05, "below_conduction_band_eV": 2.25, "kind": "shallow acceptor"}]}, "structure": {"cell": {"a": 6.321, "c": 12.476}, "sites": [["Cd", "4a", 0, 0, 0], ["Zn", "4b", 0, 0, 0.5], ["Te", "8d", 0.2745, 0.25, 0.125]], "relaxed_in": "r²SCAN+rVV10", "starting_structure": "a calculated one from the Materials Project"}, "ground_state": {"method": "r²SCAN+rVV10", "program": "our DFT code", "energy_above_hull_meV_per_atom": 4, "magnetic_order": "none"}, "notes_on_the_results": {"notes": ["VASP then ran DD-RSH-CAM on three of the defect's structures and on the perfect cell, with the atoms held. Those are the states that were stable in r²SCAN or might become so, and the hybrid hasn't tested any other charge. The valence-band top is the perfect cell's highest level, moved by r²SCAN's step from its k-point to the true top, and the gap of 2.3 eV is DD-RSH-CAM's by our DFT code. These values leave out spin–orbit coupling, which narrows the ground state's gap by 0.26 eV. DD-RSH-CAM's share of exact exchange falls from 100% at short range to 13% at long range, which is the inverse of the crystal's electronic permittivity, and is half way between at 0.4 Å.", "As the Fermi level rises through the gap, the defect's charge goes from +1 to 0, then −1. (+1/0) lies 0.02 eV above the valence-band top and 2.29 eV below the conduction-band bottom. (0/−1) is shallow: no deeper state of its hole was found, and a hydrogen-like model with a calculated band mass of 0.43 free-electron masses binds it by roughly 0.053 eV.", "Counting from the valence-band top, the study from r²SCAN+rVV10's energies, in HSE06's gap of 1.9 eV, has (0/−1) shallow, about 0.053 eV from the valence-band top by a hydrogen-like model.", "At a charge of −1, it has 4 Te at 2.67 Å, where Zn had 4 Te at 2.64 Å. At a charge of +1, it has 4 Te at 2.56 to 2.74 Å, where Zn had 4 Te at 2.64 Å, and lies 0.5 Å off the site, and 2 Te atoms have moved 0.7 to 0.8 Å off their sites.", "In DD-RSH-CAM some of the charge is in a band at a charge of 0, so that state is left out.", "These further numbers aren't settled. A state at a charge of 0 isn't counted, since some of the charge is in a band. If it is counted, then by DD-RSH-CAM's own states, at +1, 0 and −1, (0/−1) lies 0.28 eV above the valence-band top. The energy of so spread a hole depends on the cell. At its one k-point, the perfect crystal's highest filled level lies 0.14 eV below the valence-band top, and the hole gains up to 0.21 eV by exchange with itself.", "A shallow level's depth isn't the hybrid's own, since the model takes its mass and permittivity from the study in r²SCAN. The level (+1/0) lies so near the valence-band top that the charge +1 may not be stable."]}, "run_times": {"this_property": ["Our DFT code, r²SCAN DFPT permittivity and Born charges with their ground state (8 atoms, 5×5×5 k-mesh, 7×7×7 k-mesh for the density and further k-points of its own for the field's response): 55 s on 16 vCPUs (AMD EPYC).", "Our DFT code, RPA@r²SCAN dielectric matrix at one q-point with its ground state (8 atoms, 4 k-points, 1,040 empty bands, 150 eV screening cutoff): 15 s on 16 vCPUs (AMD EPYC).", "Our DFT code, DD-RSH-CAM single point (8 atoms, 75 k-points): 40 s on 16 vCPUs (AMD EPYC).", "Our DFT code, r²SCAN single point, 2 runs (8 atoms): 7 s (36 k-points) and 10 s (147 k-points) on 4 vCPUs (AMD EPYC).", "Our DFT code, r²SCAN single point with band energies, 3 runs (8 atoms): from 8 s (36 k-points, bands at 3 k-points) to 14 s (36 k-points, bands at 39 k-points) on 4 vCPUs, summing to 34 s.", "Our DFT code, HSE06 single point (8 atoms, 75 k-points): 38 s on 16 vCPUs (AMD EPYC).", "Our DFT code, r²SCAN DFPT Γ-point phonons, permittivity and Born charges with their ground state (8 atoms, 5×5×5 k-mesh, 7×7×7 k-mesh for the density and further k-points of its own for the field's response): 1.8 min on 16 vCPUs (AMD EPYC).", "pydefect, finite-size charge corrections, 8 runs: 2 to 3 s each on 4 vCPUs, summing to 18 s.", "Its runs, timed or not, include those on the perfect crystal, and the semilocal search for the defect's structures."]}}